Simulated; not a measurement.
{"formula": "Ta4WMo3", "space_group": "Pmmm", "property": "Bader charges", "method": {"name": "r²SCAN, with Bader's analysis of the density", "program": "our DFT code", "known_error": "In our tests on over 100 crystals, our DFT code's and VASP's mean charges of an element differed by 0.01 e in the median, and by about 0.3 e at most, in perchlorates, where our DFT code's match a calculation with all the electrons."}, "notes": ["Sites are numbered by element in the order of the structure's list, and are given only where an element's atoms differ by 0.05 e or more.", "A Bader charge is not an oxidation state: in a salt it's usually smaller, and in an alloy it also counts how the atoms share the space.", "Our own script averages the atoms' charges, and gives any maximum of the density on a bond between two like atoms of a non-metal or metalloid to those atoms.", "Electrons between the atoms, as in an electride, count as an atom's unless the density has a maximum there.", "The values leave out spin–orbit coupling."], "structure": {"cell": {"a": 3.222, "b": 4.55, "c": 9.097}, "sites": [["Ta", "1a", 0, 0, 0], ["Ta", "1c", 0, 0, 0.5], ["Ta", "2r", 0, 0.5, 0.2511], ["W", "1f", 0.5, 0.5, 0], ["Mo", "1h", 0.5, 0.5, 0.5], ["Mo", "2s", 0.5, 0, 0.2495]], "relaxed_in": "r²SCAN", "starting_structure": "a calculated one from the Alexandria database"}, "values": {"mean_charges_e": {"Ta": 0.6, "W": -0.78, "Mo": -0.54}, "charges_of_unlike_sites_e": {"Ta1": 0.63, "Ta2": 0.56, "Ta3": 0.6, "Mo1": -0.58, "Mo2": -0.51}, "mean_basin_volumes_Å3": {"Ta": 15.3, "W": 19.2, "Mo": 17.7}}, "ground_state": {"method": "r²SCAN", "program": "our DFT code", "energy_above_hull_meV_per_atom": 7, "magnetic_order": "none"}, "run_times": {"this_property": ["Our DFT code, r²SCAN single point with Bader charges (8 atoms, 640 k-points): 53 s on 4 vCPUs (AMD EPYC)."]}}